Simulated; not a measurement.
{"formula": "Hf6Co16Ge7", "space_group": "Fm-3m", "property": "magnetic ground state among collinear orders", "method": {"name": "r²SCAN", "program": "dft", "known_error": "On metals of V to Ni other than oxides and halides in our tests, it told rightly whether a magnet has a net moment or is an antiferromagnet in 82 of 96, made strong magnets' net moments 14% too large on average, and gave moments to 13 of 22 that have no magnetic order. Its competing phases and elements may have used any of our builds. Put on one zero, their energies agreed within 0.13 meV per atom in nine of ten, but about one magnetic run in fifty ended in another state."}, "notes": ["The moments are spins alone, and a site's is that within a sphere whose radius is about 0.4 of its atom's shortest bond.", "A label such as Co1 counts that element's sites, in the structure's order.", "The values with spin–orbit coupling rest on a further run, with no atom moved and the spins started along c. All the others leave it out.", "r²SCAN puts the magnetic metals Cr, Fe and Co too low in energy beside many of their compounds, so one that has been made can seem unstable, most of all where that element is among its competing phases.", "Plain r²SCAN's moments in the antiferromagnetic metals that we tested were about right where the measured ones are large, but 1 to 2 μB too high where those are about 2 μB or less. Plain r²SCAN also gives moments, small or large, to many metals that have no magnetic order."], "caution": "Some of these results are doubtful; see the notes after them.", "values": {"magnetic_order": "antiferromagnetic", "kind_of_order_is_decided_in_this_method": true, "net_moment_μB_per_formula_unit": 0.0, "site_moments_μB": {"Co1": [0.92, -0.92], "Co2": [1.26, -1.26]}, "with_spin_orbit": {"sizes_of_spin_moments_μB": {"Co": {"from": 0.92, "to": 1.25}}}, "without_it_on_the_same_k_points": {"sizes_of_spin_moments_μB": {"Co": {"from": 0.92, "to": 1.26}}}, "list_of_orders": [{"order": "the ground state's order (spins opposed in none of the Co2–Co2 pairs at 2.50 Å, all of the Co1–Co1 pairs at 2.77 Å and all of the Co2–Co2 pairs at 3.97 Å)", "energy_meV_per_magnetic_atom": -36}, {"order": "spins opposed in none of the Co2–Co2 pairs at 2.50 Å, 2/3 of the Co1–Co1 pairs at 2.77 Å and 2/3 of the Co2–Co2 pairs at 3.97 Å", "energy_meV_per_magnetic_atom": -26}, {"order": "spins opposed in none of the Co2–Co2 pairs at 2.50 Å, 1/3 of the Co1–Co1 pairs at 2.77 Å and 1/3 of the Co2–Co2 pairs at 3.97 Å", "energy_meV_per_magnetic_atom": -13.8}, {"order": "parallel spins (0.9 μB on Co)", "energy_meV_per_magnetic_atom": 0}, {"order": "spins opposed in all of the Co2–Co2 pairs at 2.50 Å, half of the Co1–Co1 pairs at 2.77 Å and none of the Co2–Co2 pairs at 3.97 Å (0.2 to 1.1 μB on only 3/4 of the Co)", "energy_meV_per_magnetic_atom": 38}]}, "structure": {"cell": {"a": 11.497}, "sites": [["Hf", "24e", 0.2932, 0, 0], ["Co", "32f", 0.1202, 0.1202, 0.1202], ["Co", "32f", 0.3267, 0.3267, 0.3267], ["Ge", "4a", 0, 0, 0], ["Ge", "24d", 0, 0.25, 0.25]], "relaxed_in": "r²SCAN", "starting_structure": "a calculated one from the Materials Project"}, "ground_state": {"method": "r²SCAN", "program": "dft", "energy_above_hull_meV_per_atom": 23}, "notes_on_the_results": {"notes": ["By their coarse meshes of k-points, the list's energies can be several meV off.", "Spins are parallel out to 2.53 Å, and opposed in all of the Co1–Co1 pairs at 2.76 Å and in none at 3.91 Å.", "This is the lowest state found from 67 collinear starts. The list's distances and energies, per Co, are from rougher runs with fewer k-points, on the structure relaxed from parallel spins. With the two compared states relaxed and with the full k-points, this state lies 37 meV per Co below parallel spins. The list leaves out further states, from +27 up."]}}